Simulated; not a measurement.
{"formula": "Y2Mg2Ru", "space_group": "I4/mmm", "property": "orbital make-up of the electronic states", "method": {"name": "r²SCAN, with Löwdin's projections of the states", "program": "our DFT code", "known_error": "In our tests on 61 crystals, our DFT code and VASP agreed within 0.05 eV on a centre and 1 point on a share nine times in ten, but another choice of orbitals often changes a share by 10 to 60% of itself, and typically moves a centre by 0.1 eV, or by 0.3 for an early metal's d and 0.7 for a metal's p."}, "notes": ["Our DFT code projects the states on free atoms' orbitals, made orthogonal by Löwdin's method, and our own script averages over energy, so counts and shares are approximate.", "A shell's centre is the mean energy of the middle 80% of its filled states, over all its element's atoms, and its marks are the means around their 10% and 90% points. Its count includes its share of the bonds, so a formally empty shell has one too.", "Energies are from the Fermi level, and states are counted down to −12 eV, or −17 for Y 4d. A shell may have gaps between its marks, so its centre is a mean and needn't be a level. Weight in a distant band can pull a mark far out, and the centre too.", "Densities of states are of both spins, and are converged to about 5%, except beside narrow peaks and in dips. Those at the Fermi level are averaged over about 0.1 eV, so beside a steep edge they take in its tail.", "The d shell of Y is wide enough to take in part of the neighbours' states, so its weight in the filled states and at the Fermi level can be too high."], "caution": "Some of these results are doubtful; see the notes after them.", "structure": {"cell": {"a": 3.432, "c": 20.249}, "sites": [["Y", "4e", 0, 0, 0.4191], ["Mg", "4e", 0, 0, 0.2035], ["Ru", "2a", 0, 0, 0]], "relaxed_in": "r²SCAN", "starting_structure": "a calculated one from the Open Quantum Materials Database"}, "values": {"filled_shells": {"Y 4d": {"electrons_per_atom": 2.2, "centre_eV": -1.75, "lower_mark_eV": -3.1, "upper_mark_eV": -0.4}, "Ru 4d": {"electrons_per_atom": 7.5, "centre_eV": -1.87, "lower_mark_eV": -2.8, "upper_mark_eV": -1.0}}, "states_at_the_fermi_level_per_eV_per_atom": 0.47, "mean_states_per_eV_per_atom_in_ranges_from_the_fermi_level": {"−1.5 to 0 eV": 0.74, "−0.3 to 0 eV": 0.55, "0 to 0.3 eV": 0.44, "0 to 1.5 eV": 0.64}, "shares_at_the_fermi_level_percent": {"Y 4d": 41, "Ru 4d": 16, "the rest": 43}, "states_at_the_fermi_level_per_eV_per_atom_of_its_element": {"Y 4d": 0.48, "Ru 4d": 0.38}}, "ground_state": {"method": "r²SCAN", "program": "our DFT code", "energy_above_hull_meV_per_atom": 0, "magnetic_order": "none"}, "notes_on_the_results": {"notes": ["Within 1.5 eV of the Fermi level the density of states, per eV and atom and averaged over about 0.1 eV, is highest (1.45) at the lower end of that range. Within 1.5 eV of the Fermi level it is lowest (0.39) at +0.60 eV.", "The rest of the states lies in shells that aren't named, such as most elements' outer s, or in no orbital, as between the atoms. At the Fermi level it is so large that the named shells are a poor description. Most metals' empty p shells aren't projected on, so their neighbours' counts and shares take in part of that weight."]}, "run_times": {"this_property": ["Our DFT code, r²SCAN single point with density of states (5 atoms, 11×11×11 k-mesh, 19×19×19 k-mesh for the density of states): 19 s on 16 vCPUs (AMD EPYC)."]}}